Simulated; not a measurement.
{"formula": "ZnB12O14(OH)10", "space_group": "P2_1/c", "property": "relaxed structure and ground state", "method": {"name": "r²SCANh", "program": "dft", "in_general": "The crystal is relaxed with density functional theory in a plane-wave PAW code, using r²SCANh, a hybrid of r²SCAN with a tenth of exact exchange, with spin. DFT starts from a learned potential's guess (PET-MAD or PET-OMat) where that lies near the starting structure, and from the starting structure too where the guess goes far. A few collinear magnetic orders are tried wherever a moment survives, and the relaxation keeps the starting symmetry unless such an order lowers it. All this is at 0 K, for perfectly ordered crystals, without zero-point energy, spin–orbit coupling, a Hubbard U or long-range dispersion forces. Here r²SCAN relaxes each crystal first and searches its magnetic orders. r²SCANh then relaxes it again on a coarser k-mesh, and its energy is corrected to the usual mesh by the change that r²SCAN shows between the two. That leaves an error of about 2 meV per atom in an insulator, and up to 20 in a metal. Where both functionals give a crystal no moments and a gap of over 0.15 eV, and r²SCAN shows that the coarser mesh displaces its structure, that is corrected in the same way."}, "structure": {"cell": {"a": 11.507, "b": 8.561, "c": 8.648, "beta": 102.42}, "sites": [["Zn", "2a", 0, 0, 0], ["H", "4e", 0.1827, 0.1184, 0.3518], ["H", "4e", 0.2097, 0.6384, 0.5049], ["H", "4e", 0.2629, 0.5933, 0.0656], ["H", "4e", 0.3235, 0.2258, 0.7004], ["H", "4e", 0.4118, 0.0977, 0.9281], ["B", "4e", 0.0219, 0.2498, 0.7536], ["B", "4e", 0.0846, 0.515, 0.2046], ["B", "4e", 0.1473, 0.2047, 0.5593], ["B", "4e", 0.2816, 0.0402, 0.1399], ["B", "4e", 0.3477, 0.6006, 0.8941], ["B", "4e", 0.4713, 0.5979, 0.7071], ["O", "4e", 0.0114, 0.0813, 0.7701], ["O", "4e", 0.052, 0.2111, 0.1035], ["O", "4e", 0.0808, 0.6719, 0.2206], ["O", "4e", 0.1308, 0.2012, 0.3841], ["O", "4e", 0.1596, 0.4526, 0.1186], ["O", "4e", 0.186, 0.5339, 0.5262], ["O", "4e", 0.265, 0.2142, 0.1193], ["O", "4e", 0.2739, 0.0049, 0.3029], ["O", "4e", 0.3248, 0.6541, 0.0325], ["O", "4e", 0.3963, 0.0004, 0.11], ["O", "4e", 0.4228, 0.1404, 0.8275], ["O", "4e", 0.4467, 0.8467, 0.3457]], "relaxed_in": "r²SCANh", "starting_structure": "a measured one from the Crystallography Open Database", "before_relaxation": {"space_group": "P2_1/c", "cell": {"a": 11.562, "b": 8.581, "c": 8.677, "beta": 102.61}, "sites": [["Zn", "2a", 0, 0, 0], ["H", "4e", 0.1726, 0.133, 0.361], ["H", "4e", 0.201, 0.619, 0.493], ["H", "4e", 0.2822, 0.594, 0.0649], ["H", "4e", 0.3103, 0.233, 0.683], ["H", "4e", 0.4172, 0.1012, 0.911], ["B", "4e", 0.0218, 0.2497, 0.7535], ["B", "4e", 0.0848, 0.5156, 0.2047], ["B", "4e", 0.147, 0.2046, 0.5599], ["B", "4e", 0.2821, 0.0395, 0.1416], ["B", "4e", 0.3512, 0.5973, 0.8976], ["B", "4e", 0.4724, 0.596, 0.7087], ["O", "4e", 0.0118, 0.0806, 0.7706], ["O", "4e", 0.0515, 0.2113, 0.1034], ["O", "4e", 0.0814, 0.6727, 0.2213], ["O", "4e", 0.1302, 0.2005, 0.3848], ["O", "4e", 0.1601, 0.4531, 0.1195], ["O", "4e", 0.1858, 0.5353, 0.5293], ["O", "4e", 0.2643, 0.2136, 0.1195], ["O", "4e", 0.2756, 0.0048, 0.3054], ["O", "4e", 0.3314, 0.6498, 0.037], ["O", "4e", 0.3965, 0.0004, 0.111], ["O", "4e", 0.4225, 0.1394, 0.8262], ["O", "4e", 0.4498, 0.8497, 0.3487]]}}, "values": {"volume_Å3_per_atom": 8.85, "density_g_per_cm3": 2.35, "formation_energy_eV_per_atom": -2.087, "band_gap_eV": 7.52, "least_direct_gap_eV": 7.52, "magnetic_order": "none"}, "measured": ["The calculation began from the structure of COD 1562654 (Yang et al., Journal of Solid State Chemistry, 2013, doi:10.1016/j.jssc.2013.02.017)."], "notes_on_the_results": {"notes": ["Relaxed ZnB₁₂O₁₄(OH)₁₀: space group P2_1/c, 94 atoms in the primitive cell, 8.85 Å³ per atom, 2.35 g/cm³", "Neighbours: Zn has 6 O (2 at 2.05, 2 at 2.12 and 2 at 2.14 Å) [ZnO₆ octahedron, angles 83 to 97°]. H1 and H4 have 1 O at 1.00 Å, and face 1 O at 1.55 to 1.58 Å (O–H···O 173 to 176°). H2 has 1 O at 0.96 Å, and faces 1 O at 2.20 Å (O–H···O 157°). H3 and H5 have 1 O at 0.97 to 0.98 Å, and face 1 O at 1.82 Å (O–H···O 171 to 175°). B1, B3 and B4 have 4 O at 1.42 to 1.55 Å. B2, B5 and B6 have 3 O at 1.35 to 1.38 Å. O1 and O2 have 2 B at 1.38 to 1.46 Å (118 to 119° apart) and 1 Zn at 2.05 to 2.14 Å. O3, O5, O8, O10 and O12 have 2 B at 1.35 to 1.46 Å (120 to 122° apart). O4 and O7 have 1 H at 1.00 Å and 2 B at 1.49 to 1.55 Å (B–O–B 125 to 130°). O6 has 1 H at 0.96 Å, 1 B at 1.45 Å and 1 Zn at 2.12 Å (B–O–Zn 128°). O9 and O11 have 1 H at 0.97 to 0.98 Å and 1 B at 1.36 Å.", "The strongest bonds, judged by their lengths, form layers, and the shortest contact between those is H–O at 1.58 Å. Between atoms other than H it is O–O at 2.59 Å.", "DFT ends in this structure both from the starting structure and from a learned potential's guess. Those two relaxations were in r²SCAN, from whose result r²SCANh went on.", "Formation energy: −2.087 eV per atom, from hcp Zn (space group P6_3/mmc), H₂ molecules, α-rhombohedral B (space group R-3m) and O₂ molecules.", "Magnetism: no moments.", "r²SCAN had relaxed the crystal to 8.89 Å³ per atom.", "Band gap (r²SCANh): 7.52 eV, direct, at Γ. The valence bands are as high at the zone-boundary point k = (0.5, 0, 0), to within 0.01 eV. On this structure r²SCAN's gap is 6.52 eV, and direct. Here k is in the reciprocal axes of the conventional cell."]}, "run_times": {"this_calculation": ["The learned potential PET-MAD, first guess at the structure, which DFT may not use (94 atoms): 59 s on 4 vCPUs (AMD EPYC).", "r²SCAN single point, 4 runs (94 atoms): from 6 s (6 k-points) to 43 s (54 k-points) on 16 vCPUs, summing to 86 s.", "r²SCAN relaxation, 4 runs (94 atoms): from 18 s (12 k-points, 9 steps) to 44 s (54 k-points, 2 steps) on 16 vCPUs (AMD EPYC), summing to 1.7 min.", "r²SCANh relaxation (94 atoms, 6 k-points, 7 steps): 2.1 min on 32 vCPUs (Intel Xeon).", "r²SCAN single point with band energies, 2 runs (94 atoms, 12 k-points): 15 s (bands at 10 k-points) and 65 s (bands at 50 k-points) on 16 vCPUs (AMD EPYC).", "r²SCANh single point with band energies (94 atoms, 8 k-points, bands at 1 k-point): 39 s on 32 vCPUs (AMD EPYC).", "Together these used 2.7 vCPU-hours."]}}